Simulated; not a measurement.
{"formula": "Ba2LaFeO6", "space_group": "Fm-3m", "property": "infrared spectrum", "method": {"name": "r²SCAN+U (U = 2.5 eV on Fe), from the harmonic vibrations at Γ and the Born charges, with those charges from Berry phases, and with the electronic permittivity in HSE06", "program": "dft", "known_error": "In our tests of r²SCAN on 200 measured infrared and Raman lines of 41 crystals, half of the frequencies were within 1.6% and nine in ten within 7%, soft ones worst, but no intensity was compared with a measurement; none of those tests was on a magnet."}, "notes": ["In our tests HSE06's electronic permittivity was 5% below the measured one in MnO, and 7 to 25% below PBEsol+U's in four oxides.", "By symmetry, the optical modes are A1g + Eg + 2T2g, seen in Raman spectra alone; 4T1u, seen in infrared spectra alone; and T1g + T2u, seen in neither.", "Only a few kinds of bond are examined in naming a mode's motion, so it may also stretch others.", "The magnetic order has less symmetry than the atoms, and the modes are averaged over its domains, so any splitting that it causes is left out.", "The lines are at their harmonic, transverse frequencies. Stability away from Γ wasn't calculated. Intensities are areas, averaged over directions and for a mole of the formula as it's written. A relative one has the largest as 100, and is null where symmetry forbids the line. Only the main shares of the kinetic energy are given.", "The remaining notes are on the crystal's structure and ground state.", "In our tests on oxides, the gap in r²SCAN with a U missed measured ones by 0.5 eV on average, and was about as often too wide as too narrow.", "r²SCAN+U can choose the wrong magnetic order, or give one to a crystal that really has none."], "caution": "The crystal's structure or ground state is in some doubt; see the notes after the results.", "values": {"infrared_active_lines": 4, "strongest_line_cm-1": 496, "its_intensity_km_per_mol": 7145, "total_intensity_km_per_mol": 12973, "highest_polar_longitudinal_frequency_cm-1": 663, "lines": [{"frequency_cm-1": 52, "symmetry": "T1g", "relative_intensity": null, "raman_active": false, "kinetic_energy": "O 100%", "motion": "turns FeO₆ groups"}, {"frequency_cm-1": 99, "symmetry": "T2g", "relative_intensity": null, "raman_active": true, "kinetic_energy": "Ba 100%"}, {"frequency_cm-1": 108, "symmetry": "T1u", "relative_intensity": 12, "raman_active": false, "kinetic_energy": "Ba 51%, O 21%, La 18%"}, {"frequency_cm-1": 192, "symmetry": "T1u", "relative_intensity": 44, "raman_active": false, "kinetic_energy": "La 55%, O 40%"}, {"frequency_cm-1": 247, "symmetry": "T2u", "relative_intensity": null, "raman_active": false, "kinetic_energy": "O 100%", "motion": "bends FeO₆ groups"}, {"frequency_cm-1": 375, "symmetry": "T2g", "relative_intensity": null, "raman_active": true, "kinetic_energy": "O 100%", "motion": "bends FeO₆ groups"}, {"frequency_cm-1": 394, "symmetry": "T1u", "relative_intensity": 25, "raman_active": false, "kinetic_energy": "Fe 69%, O 28%", "motion": "bends FeO₆ groups"}, {"frequency_cm-1": 448, "symmetry": "Eg", "relative_intensity": null, "raman_active": true, "kinetic_energy": "O 100%", "motion": "stretches Fe–O antisymmetrically"}, {"frequency_cm-1": 496, "symmetry": "T1u", "relative_intensity": 100, "raman_active": false, "kinetic_energy": "O 93%", "motion": "stretches Fe–O antisymmetrically"}, {"frequency_cm-1": 675, "symmetry": "A1g", "relative_intensity": null, "raman_active": true, "kinetic_energy": "O 100%", "motion": "stretches Fe–O symmetrically"}]}, "structure": {"cell": {"a": 8.406}, "sites": [["Ba", "8c", 0.25, 0.25, 0.25], ["La", "4a", 0, 0, 0], ["Fe", "4b", 0.5, 0.5, 0.5], ["O", "24e", 0.2767, 0, 0]], "relaxed_in": "r²SCAN+U (U = 2.5 eV on Fe)", "starting_structure": "a calculated one from the Alexandria database"}, "ground_state": {"method": "r²SCAN+U", "program": "dft", "energy_above_hull_meV_per_atom": 39, "magnetic_order": "antiferromagnetic"}, "notes_on_the_results": {"notes": ["The Born charges, as means over directions and each element's atoms, are 2.74 for Ba, 5.72 for La, 4.82 for Fe and −2.67 for O. A line's dipole needn't follow from the mean Born charges, since their principal values run from −4.98 to −1.51 for O. A flat surface's strongest phonon polariton, at which the permittivity is −1, lies at 639 cm⁻¹.", "The remaining notes are on the crystal's structure and ground state.", "In rougher runs, whose k-points may differ, another magnetic order lies only 1.1 meV per Fe above the one that is given, and has a gap in r²SCAN+U that is about 0.5 eV narrower."]}, "run_times": {"this_property": ["r²SCAN+U finite-difference Γ-point phonons with their ground state (20 atoms, 64 k-points, spin-polarised): 2.5 min on 16 vCPUs (Intel Xeon).", "r²SCAN+U single point with Berry-phase polarisation, 9 runs (20 atoms, 5×5×5 k-mesh, spin-polarised): 17 to 77 s each on 16 vCPUs (Intel Xeon), summing to 7.0 min.", "HSE06 single point (20 atoms, 25 k-points, spin-polarised): 38 s on 16 vCPUs (Intel Xeon).", "HSE06 DFPT permittivity and Born charges with their ground state (20 atoms, 25 k-points, further k-points of its own for the field's response, spin-polarised): 10 min on 32 vCPUs (Intel Xeon).", "Together these used 8.2 vCPU-hours."]}}